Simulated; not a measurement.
{"formula": "K2PtCl6", "space_group": "Fm-3m", "property": "point defect", "of": {"defect": "Pt vacancy"}, "method": {"name": "HSE06 supercell at one k-point, with the atoms held where r²SCAN+rVV10 left them after a search in PBEsol, and corrected for its size", "program": "VASP 6.6.1, with our DFT code for the band gap and the permittivities, and pydefect 0.10.1 for the correction"}, "notes": ["Charges from +2 to −4 were calculated, in a supercell of 54 atoms whose images lie 11.8 Å apart. There, at one mean-value k-point, away from Γ, VASP relaxed 41 defect structures with PBEsol, and then, with r²SCAN+rVV10, the best at each charge that the defect held. A relaxation stops, often at its first step in the second functional, once it is predicted to gain under 4 meV more in the first or 8 meV in the second, and that gain is counted. One that runs out of steps may have up to 50 meV left. The size correction (after Kumagai and Oba) uses a static permittivity of 6.7.", "Only the nearest neighbours are listed, so longer bonds may be left out.", "In such a compound of Pt, HSE06's gap may be too wide as well as too narrow, and the levels' depths err with it.", "The remaining notes are on the crystal's structure and ground state.", "In our tests on compounds of Rh, Ir, Pd, Pt or Au with oxygen or a halogen, the gap in r²SCAN+rVV10 was typically 30 to 50% narrower than HSE06's, which may itself be too wide.", "With spin–orbit coupling a gap in r²SCAN+rVV10 is usually too narrow, so it needn't be nearer the real one than the gap without."], "caution": "Some of these results are doubtful; see the notes after them.", "values": {"host_band_gap_eV": 3.07, "stable_charges": [2, 0, -1, -2], "further_charges_may_be_stable": true, "transition_levels": [{"charges": "+2/0", "above_valence_band_eV": 1.39, "below_conduction_band_eV": 1.68}, {"charges": "0/-1", "above_valence_band_eV": 2.36, "below_conduction_band_eV": 0.7}, {"charges": "-1/-2", "above_valence_band_eV": 2.71, "below_conduction_band_eV": 0.36}]}, "structure": {"cell": {"a": 9.661}, "sites": [["K", "8c", 0.25, 0.25, 0.25], ["Pt", "4a", 0, 0, 0], ["Cl", "24e", 0.2407, 0, 0]], "relaxed_in": "r²SCAN+rVV10", "starting_structure": "a measured one from the Crystallography Open Database"}, "ground_state": {"method": "r²SCAN+rVV10", "program": "our DFT code", "energy_above_hull_meV_per_atom": 0, "magnetic_order": "none"}, "notes_on_the_results": {"notes": ["VASP then ran HSE06 on five of the defect's structures and on the perfect cell, with the atoms held. Those are the states that were stable in r²SCAN or might become so, and the hybrid hasn't tested any other charge. The valence-band top is the perfect cell's highest level, moved by r²SCAN's step from its k-point to the true top, and the gap of 3.1 eV is HSE06's by our DFT code. These values leave out spin–orbit coupling, which narrows the ground state's gap by 0.13 eV.", "As the Fermi level rises through the gap, the defect's charge goes from +2 to 0, then −1, then −2. (+2/0) lies 1.39 eV above the valence-band top and 1.68 eV below the conduction-band bottom. It takes more than one electron at once, but there the charge +1 lies 0.02 eV higher, so near that a negative U isn't shown. (0/−1) lies 2.36 eV above the valence-band top and 0.70 eV below the conduction-band bottom. (−1/−2) lies 2.71 eV above the valence-band top and 0.36 eV below the conduction-band bottom.", "Counting from the valence-band top, the study from r²SCAN+rVV10's energies, in the same gap, has (+2/+1) at 1.13 eV; (+1/0) at 1.35 eV; (0/−1) at 2.09 eV; (−1/−2) at 2.61 eV.", "At a charge of −2, one Cl atom nearby moves 2.6 Å, into the empty site, and then has 2 Cl at 2.23 to 2.30 Å. At a charge of −1, with one unpaired electron and 97% of the atoms' spin on two Cl, one Cl atom nearby moves 2.6 Å, into the empty site, and then has 2 Cl at 2.22 to 2.31 Å. At a charge of 0, one Cl atom nearby moves 2.7 Å, into the empty site, and then has 2 Cl at 2.24 to 2.28 Å, while one other Cl atom moves 2.0 Å, and 5 atoms have between them formed 3 Cl–Cl bonds of 2.00 to 2.28 Å. At a charge of +2, one Cl atom nearby moves 2.7 Å, into the empty site, and then has 1 Cl at 2.06 Å, while 2 other Cl atoms move 1.9 to 2.2 Å, and 6 atoms have between them formed 3 Cl–Cl bonds of 2.01 to 2.06 Å.", "At a charge of +1, HSE06 leaves a force of 0.8 eV/Å, net of any in the perfect cell, on an atom of a localised state that misses being stable by 0.02 eV, so that state might gain up to some tenths of an eV by relaxing.", "At a charge of 0, −2 and −3 at least one starting structure didn't settle, or rearranged the whole cell, and is left out. At a charge of −2 or above, the vacancy's holes can bond the anions around it in many ways. So further starting structures brought those anions together, or moved one towards the empty site. The most promising new structures, if any, were also relaxed in r²SCAN+rVV10, and count where it finds them clearly lower. A still lower one isn't ruled out.", "The remaining notes are on the crystal's structure and ground state.", "An estimate puts this formula's other structure higher. It rests on a stored DFT result in our DFT code's r²SCAN, shifted by a fit to the scale of our DFT code's r²SCAN+rVV10. Only the shift depends on a structure that a learned potential relaxed."], "on_the_method": {"known_error": "This sort of defect wasn't checked systematically, but donors' levels deeper than 0.1 eV were 0.3 eV from measured ones on average, and anion vacancies' 0.5 eV."}}, "run_times": {"this_property": ["Our DFT code, r²SCAN single point, 2 runs (9 atoms): 4 s (4×4×4 k-mesh) and 6 s (6×6×6 k-mesh) on 4 vCPUs (AMD EPYC).", "Our DFT code, r²SCAN single point with band energies, 2 runs (9 atoms, 4×4×4 k-mesh): 5 s (bands at 20 k-points) and 6 s (bands at 3 k-points) on 4 vCPUs (AMD EPYC).", "Our DFT code, HSE06 single point (9 atoms, 4×4×4 k-mesh): 14 s on 16 vCPUs (Intel Xeon).", "Our DFT code, r²SCAN single point with band energies (9 atoms, 5×5×5 k-mesh, bands at 4 k-points): 5 s on 4 vCPUs (Intel Xeon).", "Our DFT code, r²SCAN DFPT Γ-point phonons, permittivity and Born charges with their ground state (9 atoms, 4×4×4 k-mesh, further k-points of its own for the field's response): 19 s on 16 vCPUs (Intel Xeon).", "pydefect, finite-size charge corrections, 46 runs: 1 to 3 s each on 4 vCPUs, summing to 1.9 min.", "Its runs, timed or not, include those on the perfect crystal, and the semilocal search for the defect's structures."]}}